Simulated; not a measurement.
{"formula": "C10H13NO2S", "space_group": "P-1", "property": "band gap", "method": {"name": "HSE06, without phonons or spin–orbit coupling, but for the values that name the coupling", "program": "dft", "known_error": "In our tests on crystals of molecules or rare-gas atoms, HSE06's gap was 2 to 4.6 eV narrower than our G₀W₀'s and 3.8 narrower than one measured band gap, though 0.3 above one edge of absorption."}, "notes": ["HSE06's band edges were sought on its k-mesh, at points where the ground state's bands lie at or near their edges, and where its own levels pointed to a narrower gap. So a place that symmetry doesn't fix is usually taken from those bands, and is only rough.", "Coordinates of k are in the reciprocal axes of the conventional cell."], "values": {"band_gap_eV": 4.97, "gap_type": "indirect", "valence_top_at": "zone-boundary point k = (0.5, 0.5, 0.5)", "conduction_bottom_at": "zone-boundary point k = (0.5, 0, 0)", "least_direct_gap_eV": 5.06, "least_direct_gap_at": "near k = (0.52, 0.15, 0.03)", "band_gap_with_spin_orbit_eV": 4.97}, "structure": {"cell": {"a": 7.239, "b": 8.222, "c": 9.335, "alpha": 87.37, "beta": 74.75, "gamma": 69.55}, "sites": [["C", "2i", 0.0801, 0.2259, 0.4397], ["C", "2i", 0.0908, 0.0817, 0.6679], ["C", "2i", 0.1086, 0.8096, 0.2655], ["C", "2i", 0.1188, 0.6626, 0.4962], ["C", "2i", 0.1858, 0.0986, 0.5208], ["C", "2i", 0.2117, 0.683, 0.3481], ["C", "2i", 0.2302, 0.5244, 0.5843], ["C", "2i", 0.2818, 0.4392, 0.9848], ["C", "2i", 0.3837, 0.157, 0.8457], ["C", "2i", 0.3681, 0.2671, 0.9744], ["H", "2i", 0.1221, 0.4835, 0.6697], ["H", "2i", 0.1548, 0.2409, 0.3254], ["H", "2i", 0.1318, 0.0997, 0.9806], ["H", "2i", 0.1813, 0.8228, 0.1501], ["H", "2i", 0.2163, 0.5122, 0.8995], ["H", "2i", 0.3297, 0.2391, 0.7586], ["H", "2i", 0.3156, 0.5749, 0.6402], ["H", "2i", 0.2749, 0.5133, 0.0802], ["H", "2i", 0.3381, 0.4114, 0.5133], ["H", "2i", 0.3411, 0.0144, 0.4714], ["H", "2i", 0.366, 0.5966, 0.2964], ["H", "2i", 0.4322, 0.1984, 0.0621], ["H", "2i", 0.5425, 0.0734, 0.7978], ["O", "2i", 0.0993, 0.84, 0.8608], ["O", "2i", 0.4254, 0.8319, 0.6822], ["N", "2i", 0.264, 0.0431, 0.8993], ["S", "2i", 0.228, 0.9309, 0.7765]], "relaxed_in": "r²SCAN+rVV10", "starting_structure": "a measured one from the Crystallography Open Database"}, "ground_state": {"method": "r²SCAN+rVV10", "program": "dft", "energy_above_hull_meV_per_atom": 207, "band_gap_eV": 4.18, "magnetic_order": "none"}, "notes_on_the_results": {"notes": ["Spin–orbit coupling doesn't change the gap in r²SCAN on this structure, and so is taken not to change HSE06's.", "The remaining notes are on the crystal's structure and ground state.", "Its volume ends 6% smaller than in the measured structure from which it began. The calculation leaves out thermal and zero-point expansion."]}, "run_times": {"this_property": ["HSE06 single point with band energies (54 atoms, 12 k-points, bands at 8 k-points): 28 s on 16 vCPUs (AMD EPYC).", "r²SCAN single point, 2 runs (54 atoms): 8 s (24 k-points) and 22 s (80 k-points) on 16 vCPUs.", "r²SCAN single point with band energies, 2 runs (54 atoms, 24 k-points): 21 s (bands at 67 k-points) and 25 s (bands at 94 k-points) on 16 vCPUs (AMD EPYC).", "r²SCAN+SOC single point with band energies (54 atoms, 24 k-points, with a search for the band edges over many further k-points): 31 s on 16 vCPUs (AMD EPYC).", "Together these used 36 vCPU-minutes.", "Of these, the runs added for a study of the band edges with spin–orbit coupling (methods run: r²SCAN, r²SCAN+SOC) used 29 vCPU-minutes.", "A calculation may also rest on runs that weren't added for it."]}}